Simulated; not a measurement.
{"formula": "Hf2Ni2Ir2ZnAl", "space_group": "P-4m2", "property": "orbital make-up of the electronic states", "method": {"name": "r²SCAN, with Löwdin's projections of the states", "program": "our DFT code", "known_error": "In our tests on 61 crystals, our DFT code and VASP agreed within 0.05 eV on a centre and 1 point on a share nine times in ten, but another choice of orbitals often changes a share by 10 to 60% of itself, and typically moves a centre by 0.1 eV, or by 0.3 for an early metal's d and 0.7 for a metal's p."}, "notes": ["Our DFT code projects the states on free atoms' orbitals, made orthogonal by Löwdin's method, and our own script averages over energy, so counts and shares are approximate.", "A shell's centre is the mean energy of the middle 80% of its filled states, over all its element's atoms, and its marks are the means around their 10% and 90% points. Its count includes its share of the bonds, so a formally empty shell has one too.", "In our tests against measurement (in arXiv:1505.05245 and arXiv:2007.11150), r²SCAN put the d states of Zn and Cd 1.6 to 3.2 eV too high.", "Energies are from the Fermi level, and states are counted down to −12 eV, or −17 for Hf 5d, Zn 3d and Al 3p. A shell may have gaps between its marks, so its centre is a mean and needn't be a level. Weight in a distant band can pull a mark far out, and the centre too.", "Densities of states are of both spins, and are converged to about 5%, except beside narrow peaks and in dips. Those at the Fermi level are averaged over about 0.1 eV, so beside a steep edge they take in its tail.", "The rest of the states lies in shells that aren't named, such as most elements' outer s, or in no orbital, as between the atoms. Most metals' empty p shells aren't projected on, so their neighbours' counts and shares take in part of that weight.", "These states are calculated without spin–orbit coupling, which would split Hf 5d and Ir 5d."], "values": {"filled_shells": {"Hf 5d": {"electrons_per_atom": 3.2, "centre_eV": -3.4, "lower_mark_eV": -6.2, "upper_mark_eV": -0.9}, "Ni 3d": {"electrons_per_atom": 8.9, "centre_eV": -2.12, "lower_mark_eV": -3.6, "upper_mark_eV": -1.1}, "Ir 5d": {"electrons_per_atom": 8.1, "centre_eV": -3.4, "lower_mark_eV": -5.3, "upper_mark_eV": -1.6}, "Zn 3d": {"electrons_per_atom": 9.9, "centre_eV": -7.35, "lower_mark_eV": -7.5, "upper_mark_eV": -6.7}, "Al 3p": {"electrons_per_atom": 2.4, "centre_eV": -4.03, "lower_mark_eV": -6.7, "upper_mark_eV": -1.0}}, "states_at_the_fermi_level_per_eV_per_atom": 0.46, "mean_states_per_eV_per_atom_in_ranges_from_the_fermi_level": {"−1.5 to 0 eV": 0.5, "−0.3 to 0 eV": 0.56, "0 to 0.3 eV": 0.5, "0 to 1.5 eV": 0.44}, "shares_at_the_fermi_level_percent": {"Ni 3d": 33, "Hf 5d": 24, "Ir 5d": 19, "Al 3p": 8, "the rest": 17}, "states_at_the_fermi_level_per_eV_per_atom_of_its_element": {"Hf 5d": 0.43, "Ni 3d": 0.61, "Ir 5d": 0.34, "Zn 3d": 0.007, "Al 3p": 0.28}}, "structure": {"cell": {"a": 4.368, "c": 6.197}, "sites": [["Hf", "1a", 0, 0, 0], ["Hf", "1c", 0.5, 0.5, 0.5], ["Ni", "2g", 0, 0.5, 0.2495], ["Ir", "2g", 0, 0.5, 0.7438], ["Zn", "1b", 0.5, 0.5, 0], ["Al", "1d", 0, 0, 0.5]], "relaxed_in": "r²SCAN", "starting_structure": "a calculated one from the Open Quantum Materials Database"}, "ground_state": {"method": "r²SCAN", "program": "our DFT code", "energy_above_hull_meV_per_atom": 58, "magnetic_order": "none"}, "notes_on_the_results": {"notes": ["Within 1.5 eV of the Fermi level the density of states, per eV and atom and averaged over about 0.1 eV, is highest (1.31) at the lower end of that range. Within 1.5 eV of the Fermi level it is lowest (0.12) at −0.80 eV."]}, "run_times": {"this_property": ["Our DFT code, r²SCAN single point with density of states (8 atoms, 384 k-points, 2,475-point k-mesh for the density of states): 96 s on 4 vCPUs (AMD EPYC)."]}}